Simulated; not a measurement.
{"formula": "AgAl(SeO4)2", "space_group": "P-3", "property": "effective masses", "method": {"name": "r²SCAN without spin–orbit coupling or phonons, as the bare bands' conductivity masses, averaged over each edge's carriers at 300 K", "program": "The DFT code and BoltzTraP2 26.3.1", "known_error": "We have no test on bands as narrow as its holes', whose masses depend strongly on the functional, and whose real carriers often hop as small polarons, while in our tests the electrons' masses of 12 semiconductors were 8% off HSE06's."}, "notes": ["A carrier's mass is the harmonic mean over directions.", "The distance to the next band is the least at one k-point, among the states within 0.1 eV of the edge.", "The remaining notes are on the crystal's structure and ground state.", "r²SCAN puts Cu's and Ag's filled d levels too high, so such a compound's gap is typically 0.8 to 1.5 eV too narrow, and can close."], "caution": "Some of these results are doubtful; see the notes after them.", "values": {"electron_mass_mₑ": 0.48, "electron_density_of_states_mass_mₑ": 0.47, "effective_density_of_conduction_states_at_300_K_per_cm3": 8.1e+18, "conduction_bottom_at": "Γ", "distance_to_the_next_conduction_band_eV": 1.7, "hole_mass_mₑ": 6.9, "hole_masses_by_direction_mₑ": {"in the ab plane": 5.1, "along c": 21}, "hole_density_of_states_mass_mₑ": 25, "effective_density_of_valence_states_at_300_K_per_cm3": 3.2e+21, "valence_top_at": "L", "distance_to_the_next_valence_band_eV": 0.0}, "structure": {"cell": {"a": 4.87, "c": 7.321}, "sites": [["Ag", "1a", 0, 0, 0], ["Al", "1b", 0, 0, 0.5], ["Se", "2d", "1/3", "2/3", 0.2712], ["O", "2d", "1/3", "2/3", 0.0506], ["O", "6g", 0.0363, 0.3267, 0.3452]], "relaxed_in": "r²SCAN", "starting_structure": "a calculated one from the Alexandria database"}, "ground_state": {"method": "r²SCAN", "program": "dft", "energy_above_hull_meV_per_atom": 16, "magnetic_order": "none"}, "notes_on_the_results": {"notes": ["The valence band comes within 0.02 eV of its top at Γ too.", "HSE06 puts a band edge in another valley, so the masses may differ from these.", "The remaining notes are on the crystal's structure and ground state.", "Another structure of this formula, one built by analogy with a form of TlAlSe₂O₈, in space group C2/m, lies 16 meV per atom below the crystal."]}, "run_times": {"this_property": ["r²SCAN single point with band energies, 2 runs (12 atoms, 72 k-points): 7 s (bands at 1 k-point) and 12 s (bands at 68 k-points) on 4 vCPUs (AMD EPYC).", "r²SCAN single point with band energies, 4 runs (12 atoms, 72 k-points): from 7 s (bands at 262 k-points) to 9 s (bands at 294 k-points) on 16 vCPUs (AMD EPYC), summing to 31 s.", "BoltzTraP2, band interpolation and Boltzmann transport (12 atoms, 5 bands, 592 irreducible k-points): 10 s on 4 vCPUs (AMD EPYC).", "Together these used 10 vCPU-minutes."]}}